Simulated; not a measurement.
{"material": "amorphous SiO₂/largely crystalline HfO₂ with an oxide layer of 75% Sc and 25% C", "family": "dipole layers between amorphous silica and largely crystalline hafnia", "design": {"dopant": "Sc", "codopant": "C", "share": 25}, "added_cations_1e14_per_cm2": {"C": 1.81, "Sc": 5.44}, "method": "Learned potentials made this structure. NEP89 quenched the two films, and PET-MAD relaxed them, and then, with every mass set to 25 u, melted the middle of the stack at 5000 K, held it at 3200 K for 4.5 ps, cooled it to 1400 K in 9 ps and then to 100 K, and relaxed it. r²SCAN at 500 eV (PAW, Γ point, dipole correction) then relaxed it for up to 12 steps, towards 0.12 eV/Å. Atoms tagged 0 stayed where the potentials put them, and those tagged 2 moved as one body. The undoped stacks' and crystalline oxides' values were calculated beforehand in the DFT code, with the same PAW files. A threshold shift is the vacuum step of a blank, which is the same stack with a layer of HfO₂, less this stack's. In trials with C alone, no chain of bonds joined the silica to the hafnia in 12 of 16 cells. The shift of such a cell is that of two separate faces with the oxide between them, and not of a bonded gate stack. About half of the carbon was free CO₂.", "check_against_measurements": "This method missed its check: for six elements, differences between mean shifts were 0.32 V off, where 0.25 was allowed and predicting no change gives 0.44. That supports a large change's direction, and not its size. The other quantities are unchecked. No measured shift was compared for C. Measured with Sc alone, in other stacks: −0.05 V for a whole film of its oxide, with fixed charge taken out (Adachi et al., ECS Transactions 11(4), 157, 2007).", "limits": "There is no silicon channel, gate metal or fixed charge, and the layer was put at the interface by hand. The potentials have no explicit long-range electrostatics. PET-MAD's energies favour large dipoles more than r²SCAN's do, so it probably exaggerates differences between layers. The slab's free faces can set its gap. The melt's height is fixed by an assumed volume for each oxide, which the added thickness mostly repeats.", "note": "This is one small glass. Its step scatters from glass to glass by 0.6 to 1.2 V, depending on the layer, so only the mean of many is a prediction. A state's shares are as the DFT code divides it among the atoms, and another division would give other shares.", "zero_of_the_shifts": "The blank only adds HfO₂ to HfO₂, which should shift nothing, yet its vacuum step lies 0.26 ± 0.05 V from that of the stack with no layer, for an unknown cause. So the zero of these shifts is unsure by about that much, and those from the blank were mostly more negative than the measured ones. This layer's mean shift is negative from the blank and positive from the stack with no layer, so the calculation doesn't show which way it moves a threshold.", "threshold_shift_of_all_cells_V": {"mean": -0.112, "standard_error": 0.085, "cells": 128, "mean_from_the_stack_with_no_layer": 0.152}, "r2SCAN": {"vacuum_step_hafnia_less_silica_eV": -2.731, "slab_gap_eV": 3.65, "highest_filled_state_shares": {"Si": 0.02, "O": 0.93, "Hf": 0.01, "Sc": 0.04, "C": 0.0}, "lowest_empty_state_shares": {"Si": 0.0, "O": 0.4, "Hf": 0.6, "Sc": 0.0, "C": 0.0}, "threshold_shift_V": 1.037, "largest_force_left_eV_per_angstrom": 0.091, "dopants": {"C": {"effective_coordination_number": 2.47, "oxygen_bond_angstrom": 1.221, "share_of_its_oxygens_on_Si": 0.0, "share_of_its_oxygens_on_Hf": 0.0}, "Sc": {"effective_coordination_number": 4.16, "oxygen_bond_angstrom": 2.032, "share_of_its_oxygens_on_Si": 0.5, "share_of_its_oxygens_on_Hf": 0.46}}, "Si_O_Si_bridges": 41, "oxygens_on_one_Si": 14, "O_O_bonds": 0}, "structure_from_the_learned_potentials": {"cell_angstrom": [10.5, 10.5, 29.0], "elements": "Si O O O O O Si O O O O O Si Si O Si O O O Si O O O Si O Si Si Si O O Si Si O Si Si Si O O O Si Si O Si O O Si O O O O O Si O Si O O O O Si O Si O Si O O O O O O O O O O O O O O O Hf Hf O O O O O Hf Hf Hf Hf O O O O O O O Hf O Hf Hf O Hf O Hf Hf O O O O O Hf O O O O O O Hf O O O Hf O O Hf Hf O Hf O O Hf O Hf Hf O Hf O O O O O O Hf Hf O O O Sc O O O O O Sc O O Sc Sc Sc O O Sc C O C", "tags": "110111110011111110000100100001110110001000001000001010101010001011100111111222121221212111212211212222212221112112122112121111122212212211122211111111111111111111111", "positions_angstrom": [[1.694, 3.621, 12.943], [1.317, 7.688, 12.563], [5.498, 1.942, 7.722], [5.561, 7.333, 11.742], [7.443, 3.311, 14.055], [4.944, 9.811, 11.204], [2.563, 6.888, 9.338], [3.601, 8.523, 14.126], [8.62, 5.064, 6.622], [3.021, 6.167, 7.928], [5.644, 2.354, 12.5], [10.012, 6.525, 11.09], [5.108, 8.358, 10.573], [9.722, 2.626, 11.416], [5.249, 4.981, 12.854], [8.201, 3.242, 15.51], [3.734, 7.841, 9.872], [2.45, 4.68, 5.719], [6.457, 4.384, 7.951], [3.416, 8.642, 6.183], [3.221, 0.674, 7.362], [8.243, 5.824, 9.206], [1.993, 8.897, 6.979], [6.089, 3.212, 6.9], [2.192, 7.998, 16.277], [8.752, 9.887, 7.244], [2.376, 6.126, 6.413], [6.188, 8.374, 7.734], [5.011, 3.895, 5.896], [3.864, 1.602, 9.83], [1.012, 6.382, 11.71], [7.192, 2.008, 13.115], [9.232, 0.253, 5.944], [8.753, 5.582, 10.729], [1.038, 6.845, 16.695], [0.744, 7.982, 7.506], [3.233, 3.182, 7.714], [9.786, 8.64, 7.416], [1.168, 7.696, 9.034], [7.53, 5.58, 7.738], [8.826, 3.444, 6.523], [0.48, 1.343, 7.562], [0.002, 1.269, 6.002], [3.533, 9.895, 5.153], [2.099, 5.943, 10.556], [3.462, 3.5, 6.115], [7.404, 2.807, 6.052], [4.726, 8.61, 7.116], [8.807, 0.345, 8.563], [3.287, 2.171, 5.208], [8.137, 4.782, 16.098], [3.953, 1.818, 8.263], [0.52, 2.568, 12.443], [2.821, 0.724, 5.756], [1.139, 5.085, 12.685], [9.991, 2.781, 5.595], [8.382, 1.94, 12.004], [9.069, 2.975, 8.065], [6.285, 6.241, 12.694], [6.768, 6.92, 7.316], [9.789, 1.638, 8.622], [0.836, 6.633, 6.575], [4.674, 3.532, 13.262], [7.237, 9.408, 7.07], [3.225, 3.22, 12.416], [10.287, 1.819, 10.13], [7.606, 5.777, 11.861], [3.229, 7.18, 5.502], [1.272, 0.677, 5.241], [9.343, 4.085, 10.907], [7.132, 0.635, 13.91], [6.185, 8.447, 9.347], [1.901, 2.058, 16.662], [8.787, 5.336, 20.169], [8.955, 0.198, 18.218], [10.025, 5.347, 23.798], [1.968, 5.353, 23.837], [7.536, 3.605, 22.029], [2.49, 1.606, 18.465], [0.82, 0.097, 23.418], [6.276, 8.707, 19.652], [10.062, 3.596, 21.841], [1.969, 8.846, 23.838], [6.192, 5.526, 19.63], [4.769, 5.359, 23.779], [10.201, 0.277, 19.749], [3.4, 8.851, 22.303], [10.209, 3.698, 19.783], [2.999, 4.019, 16.123], [7.847, 8.928, 16.257], [4.771, 1.858, 23.781], [6.61, 6.665, 17.007], [10.062, 7.099, 21.841], [4.811, 7.103, 21.821], [0.877, 2.072, 19.589], [3.668, 1.817, 20.167], [8.653, 5.354, 22.325], [3.745, 5.365, 20.194], [8.652, 1.854, 22.325], [0.82, 7.099, 23.42], [7.538, 7.106, 22.03], [6.061, 0.107, 23.413], [4.77, 8.856, 23.777], [2.672, 8.794, 18.168], [0.821, 3.598, 23.42], [2.282, 0.099, 22.02], [4.81, 3.602, 21.825], [1.77, 3.395, 14.526], [8.788, 7.021, 18.192], [3.569, 8.796, 20.117], [6.062, 3.606, 23.412], [8.874, 1.85, 20.219], [9.239, 8.873, 20.06], [7.21, 5.356, 23.842], [8.933, 3.554, 18.26], [2.284, 3.602, 22.023], [10.025, 8.855, 23.797], [7.842, 8.943, 18.291], [6.339, 3.576, 18.18], [1.971, 1.848, 23.837], [9.645, 2.612, 15.303], [6.062, 7.106, 23.41], [6.134, 1.781, 19.895], [0.819, 5.278, 19.72], [4.91, 7.024, 19.727], [7.585, 5.207, 18.18], [0.958, 7.502, 18.271], [3.401, 1.851, 22.306], [7.212, 1.858, 23.847], [7.534, 0.108, 22.031], [4.892, 3.665, 19.631], [7.209, 8.858, 23.843], [3.4, 5.354, 22.305], [5.144, 0.028, 19.643], [2.281, 7.102, 22.018], [8.652, 8.857, 22.324], [1.335, 10.247, 18.73], [3.965, 5.656, 15.675], [4.225, 7.53, 17.91], [4.809, 0.104, 21.824], [10.029, 1.848, 23.794], [10.06, 0.095, 21.838], [10.14, 6.865, 19.729], [7.568, 1.916, 18.455], [5.104, 9.5, 15.364], [1.493, 5.321, 16.723], [10.298, 9.886, 11.549], [8.147, 6.914, 15.649], [3.6, 3.384, 18.063], [4.084, 0.186, 13.738], [3.798, 0.038, 18.089], [2.021, 0.027, 11.528], [7.418, 2.045, 16.374], [1.439, 8.498, 14.354], [6.662, 6.834, 14.186], [6.478, 0.101, 17.966], [4.116, 0.935, 11.641], [0.776, 1.654, 15.068], [4.951, 7.206, 15.878], [4.417, 3.227, 14.799], [0.937, 10.31, 14.473], [6.822, 0.108, 15.743], [0.904, 10.185, 11.549], [10.332, 7.206, 15.655], [4.244, 9.608, 14.352]]}, "structure_after_r2SCAN": {"cell_angstrom": [10.5, 10.5, 29.0], "elements": "Si O O O O O Si O O O O O Si Si O Si O O O Si O O O Si O Si Si Si O O Si Si O Si Si Si O O O Si Si O Si O O Si O O O O O Si O Si O O O O Si O Si O Si O O O O O O O O O O O O O O O Hf Hf O O O O O Hf Hf Hf Hf O O O O O O O Hf O Hf Hf O Hf O Hf Hf O O O O O Hf O O O O O O Hf O O O Hf O O Hf Hf O Hf O O Hf O Hf Hf O Hf O O O O O O Hf Hf O O O Sc O O O O O Sc O O Sc Sc Sc O O Sc C O C", "tags": "110111110011111110000100100001110110001000001000001010101010001011100111111222121221212111212211212222212221112112122112121111122212212211122211111111111111111111111", "positions_angstrom": [[1.646, 3.56, 12.858], [1.301, 7.631, 12.443], [5.498, 1.942, 7.722], [5.523, 7.253, 11.684], [7.365, 3.18, 13.933], [4.945, 9.757, 11.243], [2.555, 6.879, 9.321], [3.503, 8.465, 14.032], [8.62, 5.064, 6.622], [3.021, 6.167, 7.928], [5.573, 2.247, 12.391], [9.983, 6.461, 11.044], [5.089, 8.328, 10.557], [9.67, 2.558, 11.389], [5.207, 4.878, 12.737], [8.104, 3.118, 15.393], [3.701, 7.839, 9.879], [2.45, 4.68, 5.719], [6.457, 4.384, 7.951], [3.416, 8.642, 6.183], [3.221, 0.674, 7.362], [8.222, 5.8, 9.209], [1.993, 8.897, 6.979], [6.089, 3.212, 6.9], [2.058, 7.879, 16.124], [8.752, 9.887, 7.244], [2.376, 6.126, 6.413], [6.188, 8.374, 7.734], [5.011, 3.895, 5.896], [3.848, 1.578, 9.823], [0.989, 6.313, 11.622], [7.115, 1.881, 12.988], [9.232, 0.253, 5.944], [8.72, 5.524, 10.716], [0.93, 6.707, 16.538], [0.744, 7.982, 7.506], [3.233, 3.182, 7.714], [9.786, 8.64, 7.416], [1.165, 7.7, 9.037], [7.53, 5.58, 7.738], [8.826, 3.444, 6.523], [0.48, 1.343, 7.562], [0.002, 1.269, 6.002], [3.533, 9.895, 5.153], [2.085, 5.872, 10.488], [3.462, 3.5, 6.115], [7.404, 2.807, 6.052], [4.726, 8.61, 7.116], [8.807, 0.345, 8.563], [3.287, 2.171, 5.208], [7.986, 4.65, 15.986], [3.953, 1.818, 8.263], [0.448, 2.491, 12.445], [2.821, 0.724, 5.756], [1.098, 5.021, 12.604], [9.991, 2.781, 5.595], [8.328, 1.824, 11.904], [9.069, 2.975, 8.065], [6.225, 6.153, 12.623], [6.768, 6.92, 7.316], [9.789, 1.638, 8.622], [0.836, 6.633, 6.575], [4.624, 3.438, 13.148], [7.237, 9.408, 7.07], [3.162, 3.147, 12.322], [10.315, 1.802, 10.118], [7.59, 5.721, 11.861], [3.229, 7.18, 5.502], [1.272, 0.677, 5.241], [9.286, 4.022, 10.916], [7.053, 0.498, 13.766], [6.169, 8.439, 9.346], [1.805, 1.893, 16.48], [8.644, 5.172, 20.003], [8.826, 0.022, 18.05], [9.881, 5.163, 23.631], [1.824, 5.169, 23.67], [7.392, 3.421, 21.862], [2.353, 1.441, 18.281], [0.676, -0.087, 23.251], [6.126, 8.533, 19.509], [9.918, 3.413, 21.673], [1.825, 8.662, 23.67], [6.038, 5.359, 19.488], [4.626, 5.175, 23.612], [10.063, 0.106, 19.572], [3.256, 8.668, 22.135], [10.062, 3.523, 19.616], [2.941, 3.903, 15.999], [7.755, 8.775, 16.122], [4.627, 1.674, 23.613], [6.504, 6.574, 16.926], [9.918, 6.915, 21.674], [4.667, 6.92, 21.653], [0.717, 1.905, 19.38], [3.518, 1.629, 20.007], [8.509, 5.171, 22.158], [3.594, 5.189, 20.031], [8.509, 1.671, 22.158], [0.676, 6.916, 23.252], [7.394, 6.923, 21.862], [5.917, -0.077, 23.245], [4.626, 8.672, 23.609], [2.546, 8.646, 18.007], [0.678, 3.414, 23.252], [2.138, -0.085, 21.852], [4.666, 3.418, 21.657], [1.723, 3.337, 14.433], [8.691, 6.848, 18.018], [3.412, 8.609, 19.959], [5.919, 3.422, 23.245], [8.728, 1.674, 20.058], [9.08, 8.697, 19.9], [7.066, 5.172, 23.675], [8.791, 3.385, 18.101], [2.141, 3.418, 21.855], [9.881, 8.671, 23.63], [7.698, 8.761, 18.151], [6.21, 3.411, 18.046], [1.828, 1.664, 23.67], [9.57, 2.545, 15.207], [5.919, 6.922, 23.242], [5.991, 1.606, 19.748], [0.672, 5.097, 19.546], [4.756, 6.852, 19.555], [7.444, 5.053, 18.045], [0.834, 7.341, 18.12], [3.258, 1.667, 22.138], [7.069, 1.674, 23.68], [7.39, -0.076, 21.863], [4.753, 3.496, 19.476], [7.066, 8.674, 23.676], [3.257, 5.17, 22.138], [5.004, -0.135, 19.477], [2.138, 6.918, 21.85], [8.508, 8.673, 22.156], [1.208, 10.078, 18.598], [3.893, 5.547, 15.565], [4.101, 7.39, 17.745], [4.665, -0.079, 21.656], [9.886, 1.664, 23.626], [9.917, -0.089, 21.671], [10.016, 6.692, 19.561], [7.433, 1.752, 18.312], [5.02, 9.41, 15.265], [1.419, 5.196, 16.576], [10.238, 9.738, 11.297], [8.072, 6.787, 15.547], [3.477, 3.213, 17.924], [3.945, 0.15, 13.72], [3.669, -0.124, 17.92], [1.957, -0.091, 11.371], [7.326, 1.901, 16.232], [1.344, 8.431, 14.216], [6.544, 6.73, 14.13], [6.355, -0.069, 17.824], [4.026, 0.845, 11.6], [0.682, 1.578, 14.866], [4.875, 7.106, 15.73], [4.37, 3.122, 14.684], [0.784, 10.22, 14.312], [6.762, -0.034, 15.598], [0.842, 10.053, 11.343], [10.219, 7.053, 15.504], [4.135, 9.55, 14.286]]}, "run_times": ["melt and quench of 2 cells with the learned potential PET-MAD, 64 runs (165 atoms): 2,082 to 5,912 s each on 4 vCPUs (AMD EPYC, Intel Xeon).", "r²SCAN relaxation, 128 runs (165 atoms): 123 to 1,053 s each on 16 vCPUs (AMD EPYC, Intel Xeon).", "HSE06 single point, 4 runs (165 atoms): 531 to 640 s each on 16 vCPUs (AMD EPYC, Intel Xeon)."]}